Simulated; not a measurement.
{"formula": "NiTiF6", "space_group": "R-3", "property": "Bader charges", "method": {"name": "r²SCAN+U (U = 2.4 eV on Ni and 1.4 eV on Ti), with Bader's analysis of the density", "program": "our DFT code", "known_error": "In our tests on over 100 crystals, our DFT code's and VASP's mean charges of an element differed by 0.01 e in the median, and by about 0.3 e at most, in perchlorates, where our DFT code's match a calculation with all the electrons."}, "notes": ["A Bader charge is not an oxidation state: in a salt it's usually smaller, and in an alloy it also counts how the atoms share the space.", "Our own script averages the atoms' charges, and gives any maximum of the density on a bond between two like atoms of a non-metal or metalloid to those atoms.", "The remaining notes are on the crystal's structure and ground state.", "In our tests on five chlorides and bromides, the gap in r²SCAN with a U was up to 1.5 eV too narrow. We have tested no fluoride, whose gap may be several eV too narrow.", "r²SCAN+U can choose the wrong magnetic order, or give one to a crystal that really has none."], "values": {"mean_charges_e": {"Ni": 1.56, "Ti": 2.61, "F": -0.7}, "mean_basin_volumes_Å3": {"Ni": 8.7, "Ti": 6.5, "F": 14.2}}, "structure": {"cell": {"a": 5.098, "c": 13.456}, "sites": [["Ni", "3a", 0, 0, 0], ["Ti", "3b", 0, 0, 0.5], ["F", "18f", 0.0115, 0.3948, 0.2472]], "relaxed_in": "r²SCAN+U (U = 2.4 eV on Ni and 1.4 eV on Ti)", "starting_structure": "a calculated one, made by putting other elements into a structure from the Materials Project or the Crystallography Open Database and relaxing it with the learned potential PET-OMat"}, "ground_state": {"method": "r²SCAN+U", "program": "our DFT code", "energy_above_hull_meV_per_atom": 0, "magnetic_order": "antiferromagnetic"}, "run_times": {"this_property": ["Our DFT code, r²SCAN+U single point with Bader charges (16 atoms, 256 k-points, spin-polarised): 46 s on 16 vCPUs (AMD EPYC)."]}}